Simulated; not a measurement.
{"formula": "Ba2MnRuO6", "space_group": "I4/mmm", "property": "magnetic ground state among collinear orders", "method": {"name": "r²SCAN+U (U = 1.7 eV on Mn)", "program": "dft", "known_error": "On oxides and halides with a U in our tests, it told rightly whether a magnet has a net moment or is an antiferromagnet in 158 of 184, missed measured ordered moments by 0.3 μB on average, and gave an order to 10 of 11 that really have none. Its competing phases and elements may have used any of our builds. Put on one zero, their energies agreed within 0.13 meV per atom in nine of ten, but about one magnetic run in fifty ended in another state."}, "notes": ["The moments are spins alone, and a site's is that within a sphere whose radius is about 0.4 of its atom's shortest bond. That holds only a third to three quarters of a 4d or 5d ion's spin.", "A label such as O2 counts that element's sites, in the structure's order.", "With a U, an order of the d orbitals can distort a crystal far more than it really does."], "caution": "Some of these results are doubtful; see the notes after them.", "structure": {"cell": {"a": 5.537, "c": 8.469}, "sites": [["Ba", "4d", 0, 0.5, 0.25], ["Mn", "2a", 0, 0, 0], ["Ru", "2b", 0, 0, 0.5], ["O", "4e", 0, 0, 0.2696], ["O", "8h", 0.2475, 0.2475, 0]], "relaxed_in": "r²SCAN+U (U = 1.7 eV on Mn)", "starting_structure": "a calculated one from the Alexandria database"}, "values": {"magnetic_order": "antiferromagnetic", "kind_of_order_is_decided_in_this_method": true, "net_moment_μB_per_formula_unit": 0.0, "site_moments_μB": {"Mn": [3.29, -3.29], "Ru": [1.48, -1.48], "O2": [0.11, -0.11], "O1": [0.2, -0.2]}, "list_of_orders": [{"order": "the ground state's order (spins opposed in 2/3 of the Mn–Ru pairs at 4.02 Å)", "energy_meV_per_magnetic_atom": -68}, {"order": "Mn opposed to Ru (spins opposed in all of the Mn–Ru pairs at 4.02 Å)", "energy_meV_per_magnetic_atom": -68}, {"order": "spins opposed in 1/3 of the Mn–Ru pairs at 4.02 Å", "energy_meV_per_magnetic_atom": -45}, {"order": "spins opposed in 1/4 of the Mn–Ru pairs at 4.02 Å", "energy_meV_per_magnetic_atom": -22}, {"order": "parallel spins", "energy_meV_per_magnetic_atom": 0}]}, "ground_state": {"method": "r²SCAN+U", "program": "dft", "energy_above_hull_meV_per_atom": 12}, "notes_on_the_results": {"notes": ["By their coarse meshes of k-points, the list's energies can be several meV off.", "The crystal's relaxation began in space group Fm-3m with 10 atoms in the primitive cell, and didn't keep that symmetry.", "The crystal lies 12 meV per atom above another structure of this formula, one from the Materials Project in space group C2/m.", "Spins are opposed in all of the Mn–Ru pairs at 3.92 Å and in none at 4.23 Å. The spins form alternating (100) layers, 2.8 Å apart. In the usual cubic axes of the undistorted crystal, they are (110) layers. The pairs that O bridges at over 140° are Mn–O–Ru at 3.92 Å (180°), all opposed; and Mn–O–Ru at 4.23 Å (180°), all parallel.", "This is the lowest state found from six collinear starts. The list's distances and energies, per Mn or Ru atom, are from rougher runs with fewer k-points, on the structure to which parallel spins first relaxed. With the two compared states relaxed and with the full k-points, this state lies 113 meV per Mn or Ru atom below parallel spins. The list leaves out further states, from +66 up.", "Parallel spins gain 14.7 meV per Mn or Ru atom by a distortion that changes the crystal's symmetry, to which an opposed order led, and the comparison allows for that.", "The electrons with a U may settle in several states, and this is the lowest that a search found in this cell. The orbitals with a U have less symmetry than the starting structure, and the atoms were free to follow.", "The crystal comes out as a metal with its U, which suits insulators: a U favours moments, and an order of charges or orbitals that would open a gap can be missed.", "The ground state leaves out spin–orbit coupling, which is strong on Ru, and can change or remove the moments, and with them the order and any gap."]}}